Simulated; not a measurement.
{"formula": "CdIn2S4", "space_group": "Fd-3m", "property": "an insulator's gap by GW with its levels iterated, and r²SCAN's screening held", "method": {"name": "evGW₀, starting from the crystal as relaxed in r²SCAN", "program": "VASP 6.6.1; our DFT code", "as_run": ["evGW₀, by VASP on top of our DFT code's G₀W₀, on the structure that r²SCAN relaxed in our DFT code, without spin–orbit coupling or phonons. The levels in G are iterated, while the orbitals and the screening stay r²SCAN's."], "by_quantity": ["band gap, least direct gap: evGW₀"], "in_general": "The quasiparticle levels are put back into the Green's function until they reproduce themselves, while the orbitals and the screening stay r²SCAN's. That suits s and p semiconductors, and fails where r²SCAN's bands are poor. Spin–orbit coupling and phonons are left out. On nine simple solids it missed measured gaps, with phonons' effect removed, by 0.1 eV on average and 0.4 at worst. Our DFT code calculates the first step and VASP the further cycles. Our own scripts extrapolate the first step in plane waves and k-points, add the cycles' change, and interpolate onto denser bands.", "caveats": ["It is calculated as a normal spinel, with all the Cd on the tetrahedral sites. Real samples can be partly inverted."]}, "notes": ["evGW₀, by VASP on top of our DFT code's G₀W₀, on the structure that r²SCAN relaxed in our DFT code, without spin–orbit coupling or phonons. The levels in G are iterated, while the orbitals and the screening stay r²SCAN's.", "Spin–orbit coupling on In can narrow the gap by tenths of an eV or more where its p or d states form a band edge, above all a degenerate one."], "structure": {"origin_choice": 2, "cell": {"a": 10.918}, "sites": [["Cd", "8a", 0.125, 0.125, 0.125], ["In", "16d", 0.5, 0.5, 0.5], ["S", "32e", 0.2595, 0.2595, 0.2595]], "relaxed_in": "r²SCAN", "starting_structure": "a measured one from the Crystallography Open Database"}, "values": {"band_gap_by_evGW₀_in_eV": 2.52, "least_direct_gap_by_evGW₀_in_eV": 2.66}, "notes_on_the_results": {"notes": ["Band gap by evGW₀: 2.52 eV, indirect, from a point near k = (0.6, 0.6, 0) to Γ. The least direct gap is 2.66 eV, at Γ. Here k is in the reciprocal axes of the conventional cell.", "Between the two edge states r²SCAN gives a gap of 1.77 eV, one step of GW from it gives 2.42 and evGW₀ gives 2.52.", "One step keeps only the share Z of the correction, 0.76 at the top and 0.80 at the bottom, and iterating the levels restores part of the rest.", "Convergence: the first step is our DFT code's, extrapolated in its k-mesh and basis, with a remainder that is fitted to higher cutoffs in small cells. What the cycles add to it is VASP's, on 8 k-points with the screening cut off at 100 eV. The numerical error is about ±0.10 eV, its largest part from the first step's extrapolations."], "on_the_method": {"caveats": ["The numerical error is about ±0.10 eV, its largest part from the first step's extrapolations."], "uncertainty_of_the_calculation": {"band gap": "0.1 eV"}}}, "run_times": {"this_calculation": ["Our DFT code, G₀W₀@r²SCAN quasiparticle energies with their ground state, 5 runs (14 atoms): from 14 s (1 k-point, 809 bands, 100 eV screening cutoff) to 5.1 min (1 k-point, 1,652 bands, 165 eV screening cutoff) on 4 vCPUs (AMD EPYC), summing to 10 min.", "Our DFT code, G₀W₀@r²SCAN quasiparticle energies with their ground state (14 atoms, 1 k-point, 3,184 bands, 260 eV screening cutoff): 2.4 min on 16 vCPUs (AMD EPYC).", "Our DFT code, r²SCAN single point with band energies (14 atoms, 3×3×3 k-mesh, bands at 1 k-point): 5 s on 4 vCPUs (Intel Xeon)."]}}